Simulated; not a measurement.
{"material": "Pm-3m SrMg(100) on Fm-3m Pt(100)", "family": "joints between two conductors", "design": {"substrate": "Pt", "film": "SrMg", "fit": 1}, "method": "One abrupt interface between two stoichiometric slabs in vacuum, at 0 K, with the film strained to the substrate. Indices are on the axes of each space group's standard setting. Each crystal was relaxed beforehand in r²SCAN+rVV10 in VASP. The learned potential PET-MAD ranked its faces and endings, and with D3 chose the arrangement, and but for magnetic metals and some other magnets set the film's thinning and inner displacements and each slab's far face, which DFT holds as they are. r²SCAN+rVV10 in our DFT code (PAW, 480 eV, dipole correction) relaxed up to 6 Å on each side of the interface, and the same atoms of each slab alone, for up to three pairs of endings. The values are those of the pair with the highest work of separation less the cost of its two cuts, which is the potential's less what the bare slabs gain in DFT.", "check_against_measurements": {"summary": "The works were compared with published values for 30 pairs. The 6 pairs of solid elements, whose values rest on estimated surface energies, were 0.27 J/m² off (root mean square), but the 24 of a metal on a carbide, nitride or boride, mostly measured as liquid drops and then raised by 28% (the median by which the solid metals' calculated surface energies exceed their liquids' measured surface tensions), were 1.3 J/m² too high on average, and their differences hardly beat predicting none (1.15 against 1.26 J/m²). The work functions of 41 faces, nearly all of elements, were 0.31 eV off, and 0.11 eV too low on average. Works between other compounds, and the distance, are unchecked. About a fifth of the library was added after this comparison: most of its magnets, ordered alloys and semimetals, every crystal of over 24 atoms, and those with Pr, Nd or a noble gas.", "properties": {"work of separation": {"bar": "missed, with an error in a change of 1.18 J/m², against a bar of 0.45 and 1.44 for predicting no change", "least_change_taken_as_resolved": "1.45 J/m²"}, "contact potential": {"bar": "missed, with an error in a change of 0.41 eV, against a bar of 0.30 and 0.82 for predicting no change", "least_change_taken_as_resolved": "0.45 eV"}}}, "warnings": ["Nothing tests how far the two crystals would react in time, or whether this interface could be grown. Other faces, endings or oxygen contents can give very different values."], "caution": "Some of these results are doubtful; see the notes after them.", "substrate": {"formula": "Pt", "space_group": "Fm-3m", "lattice_lengths_A": [3.935, 3.935, 3.935], "face": "(100)", "cells_in_the_ending": 1, "outer_planes_before_relaxing": "Pt, Pt at 2.0 Å", "bare_work_function_eV": 5.83}, "film": {"formula": "SrMg", "space_group": "Pm-3m", "lattice_lengths_A": [4.179, 4.179, 4.179], "face": "(100)", "cells_in_the_ending": 1, "outer_planes_before_relaxing": "Mg, Sr at 2.1 Å", "on_the_relaxed_bare_face": "each element's outermost atom lies at a depth of 0.0 Å for Mg and 1.7 Å for Sr", "note": "The lattice lengths are the unstrained crystal's, and the bare levels the strained film's.", "bare_work_function_eV": 3.39}, "fit": "4 cells of SrMg(100) on 9 of Pt(100), with [001] along [011], in 69.7 Å² and 78 atoms; the film is strained by −0.1% and −0.1% in the plane and −0.1% along its normal", "values": {"work_of_separation_J_per_m2": 4.28, "shortest_distance_across_A": 2.55, "contact_potential_eV": -2.44}, "standard_errors": {}, "definitions": {"work_of_separation_J_per_m2": "The energy to part the interface into two relaxed slabs, with the film still strained.", "shortest_distance_across_A": "The shortest distance between an atom of the substrate and one of the film.", "contact_potential_eV": "The film's work function less the substrate's, on the bare faces that join."}, "search": ["the learned potential PET-MAD, with D3's dispersion, relaxed 32 placings of 2 pairs of endings, and has a work of separation of 4.21 J/m² for this one", "SrMg ends, before relaxing and in one cell of its face, in Mg, Sr at 2.1 Å"], "other_endings": ["in the same DFT with SrMg ending in Sr, Mg at 2.1 Å, which ranks 1.31 J/m² behind: contact potential −3.04 eV and work of separation 2.99 J/m², with a bare work function of 2.79 eV for SrMg and Sr–Pt nearest across (its joined cell's furthest atom, of Mg, moved 0.40 Å)"], "bonding": "shortest distance across 2.55 Å (Mg–Pt, the film's atom first); contacts within 1.17 times their covalent radii and 0.7 Å of both atoms' shortest: Mg–Pt 23.0 per nm² at 2.55–2.70 Å, Sr–Pt 11.5 per nm² at 3.09–3.23 Å", "structure": {"cell_A": [[8.348, 0.0, 0.0], [0.0, 8.348, 0.0], [0.0, 0.0, 34.56]], "symbols": "Pt Pt Pt Pt Pt Pt Pt Pt Pt Pt Pt Pt Pt Pt Pt Pt Pt Pt Pt Pt Pt Pt Pt Pt Pt Pt Pt Pt Pt Pt Pt Pt Pt Pt Pt Pt Pt Pt Pt Pt Pt Pt Pt Pt Pt Pt Pt Pt Pt Pt Pt Pt Pt Pt Sr Mg Sr Mg Sr Mg Sr Mg Sr Mg Sr Mg Sr Mg Sr Mg Sr Mg Sr Mg Sr Mg Sr Mg", "substrate_atoms": 54, "positions_from_the_learned_potential_A": [[1.39, 1.39, 6.56], [8.35, 8.35, 8.47], [1.39, 1.39, 10.44], [0.0, 0.0, 12.43], [1.38, 1.37, 14.42], [0.0, 0.0, 16.6], [1.39, 4.18, 6.56], [8.35, 2.78, 8.47], [1.39, 4.17, 10.44], [0.0, 2.78, 12.41], [1.4, 4.18, 14.36], [0.01, 2.84, 16.42], [1.39, 6.96, 6.56], [8.35, 5.57, 8.47], [1.39, 6.96, 10.44], [0.0, 5.57, 12.41], [1.38, 6.98, 14.42], [0.01, 5.51, 16.41], [4.17, 1.39, 6.56], [2.78, 8.35, 8.47], [4.17, 1.39, 10.44], [2.78, 0.0, 12.41], [4.18, 1.39, 14.35], [2.85, 0.0, 16.41], [4.17, 4.18, 6.56], [2.78, 2.78, 8.47], [4.17, 4.17, 10.44], [2.77, 2.77, 12.37], [4.18, 4.18, 14.26], [2.83, 2.83, 16.31], [4.17, 6.96, 6.56], [2.78, 5.57, 8.47], [4.17, 6.96, 10.44], [2.77, 5.58, 12.37], [4.18, 6.96, 14.36], [2.84, 5.53, 16.31], [6.96, 1.39, 6.56], [5.57, 8.35, 8.47], [6.96, 1.39, 10.44], [5.57, 0.0, 12.41], [6.98, 1.37, 14.42], [5.51, 8.35, 16.42], [6.96, 4.18, 6.56], [5.57, 2.78, 8.47], [6.96, 4.17, 10.44], [5.58, 2.77, 12.37], [6.96, 4.18, 14.36], [5.53, 2.83, 16.3], [6.96, 6.96, 6.56], [5.57, 5.57, 8.47], [6.96, 6.96, 10.44], [5.58, 5.58, 12.37], [6.98, 6.98, 14.42], [5.53, 5.52, 16.31], [4.18, 4.16, 28.0], [6.27, 2.07, 25.92], [4.19, 4.16, 23.85], [6.0, 2.34, 21.48], [4.18, 4.17, 18.71], [6.79, 1.56, 18.04], [0.01, 4.16, 28.0], [2.09, 2.07, 25.92], [0.01, 4.16, 23.85], [2.37, 2.34, 21.49], [0.02, 4.17, 19.26], [1.57, 1.56, 18.04], [4.18, 8.34, 28.0], [6.27, 6.25, 25.92], [4.19, 8.34, 23.85], [6.02, 6.0, 21.49], [4.18, 8.33, 19.26], [6.8, 6.79, 18.04], [0.01, 8.34, 28.0], [2.09, 6.25, 25.92], [0.01, 8.34, 23.85], [2.35, 5.99, 21.49], [0.01, 0.0, 20.46], [1.56, 6.79, 18.03]], "relaxed_positions_A": [[1.39, 1.39, 6.56], [8.35, 8.35, 8.47], [1.39, 1.39, 10.44], [-0.0, 0.0, 12.38], [1.37, 1.37, 14.38], [0.0, 0.0, 16.51], [1.39, 4.18, 6.56], [8.35, 2.78, 8.47], [1.39, 4.17, 10.44], [-0.0, 2.78, 12.38], [1.38, 4.17, 14.33], [0.0, 2.84, 16.4], [1.39, 6.96, 6.56], [8.35, 5.57, 8.47], [1.39, 6.96, 10.44], [-0.0, 5.57, 12.38], [1.37, 6.98, 14.38], [0.0, 5.51, 16.39], [4.17, 1.39, 6.56], [2.78, 8.35, 8.47], [4.17, 1.39, 10.44], [2.77, 0.0, 12.38], [4.17, 1.38, 14.33], [2.84, -0.0, 16.39], [4.17, 4.18, 6.56], [2.78, 2.78, 8.47], [4.17, 4.17, 10.44], [2.77, 2.77, 12.36], [4.17, 4.17, 14.24], [2.82, 2.82, 16.28], [4.17, 6.96, 6.56], [2.78, 5.57, 8.47], [4.17, 6.96, 10.44], [2.77, 5.58, 12.36], [4.17, 6.97, 14.33], [2.82, 5.53, 16.28], [6.96, 1.39, 6.56], [5.57, 8.35, 8.47], [6.96, 1.39, 10.44], [5.57, 0.0, 12.38], [6.98, 1.37, 14.38], [5.51, 8.35, 16.39], [6.96, 4.18, 6.56], [5.57, 2.78, 8.47], [6.96, 4.17, 10.44], [5.58, 2.77, 12.36], [6.97, 4.17, 14.33], [5.53, 2.82, 16.28], [6.96, 6.96, 6.56], [5.57, 5.57, 8.47], [6.96, 6.96, 10.44], [5.58, 5.58, 12.36], [6.98, 6.98, 14.38], [5.53, 5.53, 16.28], [4.17, 4.17, 28.12], [6.26, 2.08, 26.04], [4.18, 4.17, 23.97], [5.92, 2.43, 21.49], [4.18, 4.17, 18.71], [6.8, 1.55, 18.09], [0.0, 4.17, 28.12], [2.09, 2.08, 26.04], [0.01, 4.17, 23.97], [2.44, 2.43, 21.49], [0.0, 4.17, 19.33], [1.55, 1.55, 18.09], [4.17, 8.34, 28.12], [6.26, 6.25, 26.04], [4.18, 8.34, 23.97], [5.92, 5.91, 21.49], [4.18, 8.35, 19.33], [6.8, 6.8, 18.09], [0.0, 8.34, 28.12], [2.09, 6.25, 26.04], [0.01, 8.34, 23.97], [2.44, 5.91, 21.49], [0.0, -0.0, 20.62], [1.55, 6.8, 18.09]], "largest_force_eV_per_A": 0.014}, "notes_on_the_results": {"warnings": ["In the joined cell, through much of the slab of SrMg, some distances between neighbours have changed by about 0.6 Å beyond any strain, so it may no longer have the structure that is named."]}, "run_times": ["structure search with the learned potential PET-MAD and D3 (78 atoms): 152 s on 16 vCPUs (AMD EPYC).", "r²SCAN+rVV10 relaxation of a slab in our DFT code, 3 runs (24 to 78 atoms): 30 to 960 s each on 16 vCPUs (AMD EPYC, Intel Xeon).", "r²SCAN+rVV10 single point of a slab in our DFT code, 3 runs (24 to 78 atoms): 54 to 902 s each on 16 vCPUs (AMD EPYC, Intel Xeon).", "r²SCAN+rVV10 relaxation of a slab in our DFT code, 2 runs (54 to 78 atoms): 55 to 112 s each on 16 vCPUs (AMD EPYC).", "r²SCAN+rVV10 single point of a slab in our DFT code, 2 runs (54 to 78 atoms): 51 to 141 s each on 16 vCPUs (AMD EPYC)."]}